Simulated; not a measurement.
{"formula": "CsRbHfTe3", "space_group": "C2/c", "property": "orbital make-up of the electronic states", "method": {"name": "r²SCAN+rVV10, with Löwdin's projections of the states", "program": "our DFT code", "known_error": "In our tests on 61 crystals, our DFT code and VASP agreed within 0.05 eV on a centre and 1 point on a share nine times in ten, but another choice of orbitals often changes a share by 10 to 60% of itself, and typically moves a centre by 0.1 eV, or by 0.3 for an early metal's d and 0.7 for a metal's p."}, "notes": ["Our DFT code projects the states on free atoms' orbitals, made orthogonal by Löwdin's method, and our own script averages over energy, so counts and shares are approximate.", "A shell's centre is the mean energy of the middle 80% of its filled states, over all its element's atoms, and its marks are the means around their 10% and 90% points. Its count includes its share of the bonds, so a formally empty shell has one too.", "Energies are from the valence-band top, and states are counted down to −17 eV. A shell may have gaps between its marks, so its centre is a mean and needn't be a level. Weight in a distant band can pull a mark far out, and the centre too.", "The shares of the highest filled and the lowest empty state are means over any states that are degenerate with them. Those within 0.3 eV can differ, since a flatter band nearby can outweigh that state.", "The rest of the states lies in shells that aren't named, such as most elements' outer s, or in no orbital, as between the atoms. Most metals' empty p shells aren't projected on, so their neighbours' counts and shares take in part of that weight.", "The empty d shell of Cs isn't projected on, so the other atoms' shares take in part of that weight.", "These states are calculated without spin–orbit coupling, which would split Cs 5p, Hf 5d, Rb 4p and Te 5p.", "The remaining notes are on the crystal's structure and ground state.", "The gap in r²SCAN+rVV10 is typically 20 to 30% too narrow, by our tests."], "structure": {"cell": {"a": 8.032, "b": 17.473, "c": 7.573, "beta": 109.03}, "sites": [["Cs", "4e", 0, 0.2475, 0.25], ["Rb", "4e", 0, 0.6041, 0.25], ["Hf", "4e", 0, 0.9575, 0.25], ["Te", "4e", 0, 0.8011, 0.25], ["Te", "8f", 0.2295, 0.0495, 0.5214]], "relaxed_in": "r²SCAN+rVV10", "starting_structure": "a calculated one from the Alexandria database"}, "values": {"filled_shells": {"Cs 5p": {"electrons_per_atom": 6.0, "centre_eV": -8.81, "lower_mark_eV": -9.0, "upper_mark_eV": -8.7}, "Rb 4p": {"electrons_per_atom": 6.0, "centre_eV": -11.36, "lower_mark_eV": -11.5, "upper_mark_eV": -10.8}, "Hf 5d": {"electrons_per_atom": 2.7, "centre_eV": null, "lower_mark_eV": null, "upper_mark_eV": -1.2}, "Te 5s": {"electrons_per_atom": 1.8, "centre_eV": -10.31, "lower_mark_eV": -11.2, "upper_mark_eV": -8.9}, "Te 5p": {"electrons_per_atom": 4.8, "centre_eV": -1.8, "lower_mark_eV": -3.2, "upper_mark_eV": -0.5}}, "shares_within_0.3_eV_of_the_valence_band_top_percent": {"Te 5p": 93, "Hf 5d": 2, "Te 5s": 1, "the rest": 5}, "shares_within_0.3_eV_of_the_conduction_band_bottom_percent": {"Hf 5d": 74, "Te 5p": 15, "Te 5s": 1, "the rest": 11}, "shares_of_the_highest_filled_state_percent": {"Te 5p": 96, "Hf 5d": 1, "the rest": 3}, "shares_of_the_lowest_empty_state_percent": {"Hf 5d": 70, "Te 5p": 14, "the rest": 16}}, "ground_state": {"method": "r²SCAN+rVV10", "program": "our DFT code", "energy_above_hull_meV_per_atom": 39, "magnetic_order": "none"}, "notes_on_the_results": {"notes": ["Part of Hf 5d lies far down, among the s bands, which pull its lower mark down to −7.6 eV, and can pull its centre too, which comes out at −2.40 eV, so neither is given as a value.", "The highest energy at which Cs 5p holds most of the states is −8.55 eV, and the next band begins 4.55 eV above that. The highest energy at which Rb 4p holds most of the states is −11.30 eV, and the next band begins 0.25 eV above that."]}, "run_times": {"this_property": ["Our DFT code, r²SCAN+rVV10 single point with density of states (12 atoms, 4×4×4 k-mesh, 8×8×8 k-mesh for the density of states): 36 s on 16 vCPUs (AMD EPYC)."]}}